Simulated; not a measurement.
{"formula": "Y5ScAu6", "space_group": "Immm", "property": "orbital make-up of the electronic states", "method": {"name": "r²SCAN, with Löwdin's projections of the states", "program": "our DFT code", "known_error": "In our tests on 61 crystals, our DFT code and VASP agreed within 0.05 eV on a centre and 1 point on a share nine times in ten, but another choice of orbitals often changes a share by 10 to 60% of itself, and typically moves a centre by 0.1 eV, or by 0.3 for an early metal's d and 0.7 for a metal's p."}, "notes": ["Our DFT code projects the states on free atoms' orbitals, made orthogonal by Löwdin's method, and our own script averages over energy, so counts and shares are approximate.", "A shell's centre is the mean energy of the middle 80% of its filled states, over all its element's atoms, and its marks are the means around their 10% and 90% points. Its count includes its share of the bonds, so a formally empty shell has one too.", "Energies are from the Fermi level, and states are counted down to −12 eV, or −17 for Y 4d and Sc 3d. A shell may have gaps between its marks, so its centre is a mean and needn't be a level. Weight in a distant band can pull a mark far out, and the centre too.", "Densities of states are of both spins, and are converged to about 5%, except beside narrow peaks and in dips. Those at the Fermi level are averaged over about 0.1 eV, so beside a steep edge they take in its tail.", "The rest of the states lies in shells that aren't named, such as most elements' outer s, or in no orbital, as between the atoms. Most metals' empty p shells aren't projected on, so their neighbours' counts and shares take in part of that weight.", "The d shells of Y and Sc are wide enough to take in part of the neighbours' states, so their weight in the filled states and at the Fermi level can be too high.", "These states are calculated without spin–orbit coupling, which would split Au 5d."], "values": {"filled_shells": {"Y 4d": {"electrons_per_atom": 2.2, "centre_eV": -2.62, "lower_mark_eV": -5.7, "upper_mark_eV": -0.3}, "Sc 3d": {"electrons_per_atom": 1.8, "centre_eV": -2.31, "lower_mark_eV": -5.6, "upper_mark_eV": -0.3}, "Au 5d": {"electrons_per_atom": 9.6, "centre_eV": -5.06, "lower_mark_eV": -5.7, "upper_mark_eV": -4.1}}, "states_at_the_fermi_level_per_eV_per_atom": 0.53, "mean_states_per_eV_per_atom_in_ranges_from_the_fermi_level": {"−1.5 to 0 eV": 0.56, "−0.3 to 0 eV": 0.55, "0 to 0.3 eV": 0.54, "0 to 1.5 eV": 0.87}, "shares_at_the_fermi_level_percent": {"Y 4d": 50, "Sc 3d": 11, "Au 5d": 7, "the rest": 32}, "states_at_the_fermi_level_per_eV_per_atom_of_its_element": {"Y 4d": 0.64, "Sc 3d": 0.69, "Au 5d": 0.075}}, "structure": {"cell": {"a": 5.016, "b": 7.115, "c": 15.065}, "sites": [["Y", "2a", 0, 0, 0], ["Y", "4i", 0, 0, 0.3304], ["Y", "4j", 0.5, 0, 0.1648], ["Sc", "2d", 0.5, 0, 0.5], ["Au", "4h", 0, 0.2297, 0.5], ["Au", "8l", 0, 0.2616, 0.1598]], "relaxed_in": "r²SCAN", "starting_structure": "a calculated one from the Alexandria database"}, "ground_state": {"method": "r²SCAN", "program": "our DFT code", "energy_above_hull_meV_per_atom": 43, "magnetic_order": "none"}, "notes_on_the_results": {"notes": ["Within 1.5 eV of the Fermi level the density of states, per eV and atom and averaged over about 0.1 eV, is highest (1.55) at +0.85 eV. It stays above half of that from +0.38 to +1.03 eV. Within 1.5 eV of the Fermi level it is lowest (0.33) at the lower end of that range."]}, "run_times": {"this_property": ["Our DFT code, r²SCAN single point with density of states (12 atoms, 8×8×8 k-mesh, 14×14×14 k-mesh for the density of states): 64 s on 16 vCPUs (AMD EPYC)."]}}